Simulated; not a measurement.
{"formula": "Cu2MnSnTe3S", "space_group": "Cm", "property": "relaxed structure and formation energy", "method": {"name": "r²SCAN+rVV10", "program": "dft"}, "notes": ["A learned potential took the relaxation's first steps, and DFT finished it. No distortion of lower symmetry was looked for, except any that an order of spins or orbitals brings, so the crystal may be unstable against one.", "The values with spin–orbit coupling rest on a further run, with no atom moved and the spins started along c. All the others leave it out.", "The hull is built from a list of measured and predicted phases of these elements, in the same method. Most of those were relaxed by a learned potential and then loosely by DFT, which in a few left the potential's cell as it was.", "In our tests the cohesive energies of 22 transition metals missed by 0.4 eV per atom on average, and a compound carries its elements' errors in proportion.", "A label such as Te1 counts that element's sites, in the structure's order.", "Our list of phases has no other structure of this formula, so none was compared.", "Its gap is called direct or indirect in the zone of the magnetic cell, which is twice as large as the crystal's primitive cell and folds its bands.", "Without a U, the gap in r²SCAN+rVV10 of a compound with moments on an open d shell can be several times too narrow.", "r²SCAN+rVV10 can choose the wrong magnetic order, or give one to a crystal that really has none."], "values": {"formation_energy_eV_per_atom": -0.317, "energy_above_hull_meV_per_atom": 84, "cohesive_energy_eV_per_atom": 3.54, "band_gap_eV": 0.33, "gap_is_direct": true, "least_direct_gap_eV": 0.33, "density_g_per_cm3": 5.62, "volume_Å3_per_atom": 26.41, "magnetic_order": "antiferromagnetic", "kind_of_order_is_decided_in_this_method": true, "net_moment_μB_per_formula_unit": 0.0, "formation_energy_with_spin_orbit_eV_per_atom": -0.312, "band_gap_with_spin_orbit_eV": 0.27, "dimensions_of_bonding": 3, "is_polar": true, "nearest_neighbours_Å": {"Cu–S": 2.27, "Mn–S": 2.4, "Sn–S": 2.51, "Cu–Te": 2.57}, "neighbours": {"Cu": "1 S at 2.27 Å and 3 Te (1 at 2.57, 1 at 2.58 and 1 at 2.60 Å) [CuSTe₃ tetrahedron, angles 98 to 120°]", "Mn": "1 S at 2.40 Å and 3 Te (2 at 2.72 and 1 at 2.73 Å) [MnSTe₃ tetrahedron, angles 96 to 117°]", "Sn": "1 S at 2.51 Å and 3 Te (2 at 2.77 and 1 at 2.79 Å) [SnSTe₃ tetrahedron, angles 105 to 114°]", "Te1": "2 Cu at 2.60 Å, 1 Mn at 2.73 Å and 1 Sn at 2.79 Å", "Te2": "2 Cu at 2.57 and 2.58 Å, 1 Mn at 2.72 Å and 1 Sn at 2.77 Å", "S": "2 Cu at 2.27 Å, 1 Mn at 2.40 Å and 1 Sn at 2.51 Å"}, "shortest_distances_of_other_pairs_Å": {"Cu–Cu": 3.8, "Cu–Mn": 3.8, "Mn–Sn": 3.9, "Cu–Sn": 3.91}, "lowest_mixture_of_other_formulas": [{"formula": "Cu5Sn2Te7", "space_group": "C2", "share_of_atoms": 0.7, "formation_energy_eV_per_atom": -0.16, "structure_is_from": "the Materials Project"}, {"formula": "MnS", "space_group": "F-43m", "share_of_atoms": 0.25, "formation_energy_eV_per_atom": -1.103, "structure_is_from": "the Materials Project"}, {"formula": "SnTe", "space_group": "Fm-3m", "share_of_atoms": 0.05, "formation_energy_eV_per_atom": -0.283, "structure_is_from": "the Materials Project"}], "energy_above_that_mixture_meV_per_atom": 84}, "structure": {"cell": {"a": 8.443, "b": 8.444, "c": 7.249, "beta": 125.16}, "sites": [["Cu", "4b", 0, 0.2249, 0], ["Mn", "2a", 0.4517, 0, 0.4487], ["Sn", "2a", 0.0016, 0, 0.4728], ["Te", "2a", 0.5978, 0, 0.1971], ["Te", "4b", 0.1274, 0.261, 0.7554], ["S", "2a", 0.1046, 0, 0.2105]], "relaxed_in": "r²SCAN+rVV10", "before_relaxation": {"source": "a calculated one from the Open Quantum Materials Database", "space_group": "Cm", "cell": {"a": 8.488, "b": 8.506, "c": 7.309, "beta": 125.14}, "sites": [["Cu", "4b", 0, 0.2259, 0], ["Mn", "2a", 0.4512, 0, 0.4509], ["Sn", "2a", 0.0017, 0, 0.4719], ["Te", "2a", 0.5918, 0, 0.2], ["Te", "4b", 0.1257, 0.267, 0.7536], ["S", "2a", 0.1102, 0, 0.2097]]}}, "notes_on_the_results": {"notes": ["Through its 3 Te and 1 S, Cu shares corners with 4 Cu (Cu–S/Te–Cu 111 to 127°), 4 Mn and 4 Sn. Through its 3 Te and 1 S, Mn shares corners with 8 Cu and 4 Sn. Through its 3 Te and 1 S, Sn shares corners with 8 Cu and 4 Mn.", "The formation energy is relative to fcc Cu, antiferromagnetic δ-Mn (lower in r²SCAN+rVV10 than its usual form), grey Sn, trigonal Te and orthorhombic S₈.", "The MnS in the mixture lies 13 meV per atom below its usual form, which is in space group Fm-3m (COD 9008675).", "Spin–orbit coupling changes the gap by at most a third, and on average narrows the direct gaps by under a third of the least one, so the bands are taken not to be inverted by it."], "on_the_method": {"known_error": "On compounds with a large volume per atom in our tests, it missed measured formation enthalpies by 0.06 eV per atom and volumes by 1.7% on average. Its competing phases and elements may have used any of our builds. Put on one zero, their energies agreed within 0.13 meV per atom in nine of ten, but about one magnetic run in fifty ended in another state."}}, "run_times": {"relaxation_and_ground_state": ["The learned potential PET-OMat, first guess at the structure, which DFT may not use (8 atoms): 10 s on 4 vCPUs (AMD EPYC).", "r²SCAN+rVV10 single point (8 atoms, 48 k-points, spin-polarised): 17 s on 4 vCPUs (AMD EPYC).", "r²SCAN+rVV10 single point, 12 runs (spin-polarised): from 14 s (8 atoms, 252 k-points, light settings) to 1.7 min (16 atoms, 210 k-points) on 16 vCPUs (AMD EPYC), summing to 6.4 min.", "r²SCAN+rVV10 relaxation (8 atoms, 200 k-points, spin-polarised, 6 steps): 31 s on 16 vCPUs (AMD EPYC).", "r²SCAN+rVV10 single point with band energies, 4 runs (16 atoms, spin-polarised): from 27 s (32 k-points, bands at 11 k-points) to 2.4 min (210 k-points, bands at 176 k-points) on 16 vCPUs (AMD EPYC), summing to 5.7 min.", "r²SCAN+rVV10+SOC single point with band energies, 2 runs (16 atoms, 32 k-points): 59 s (with a search for the band edges over many further k-points) and 61 s (bands at 11 k-points) on 16 vCPUs (AMD EPYC).", "Together these used 3.9 vCPU-hours."]}}